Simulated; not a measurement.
{"formula": "MnPS3", "space_group": "C2/m", "property": "effective masses", "method": {"name": "r²SCAN+rVV10 without spin–orbit coupling or phonons, as the bare bands' conductivity masses, averaged over each edge's carriers at 300 K", "program": "The DFT code and BoltzTraP2 26.3.1", "known_error": "We have no test on magnets, whose masses depend strongly on the functional."}, "notes": ["The layers lie in the ab plane.", "A carrier's mass is the harmonic mean over directions.", "The distance to the next band is the least at one k-point, among the states within 0.1 eV of the edge.", "The moments are held in their order, which a real crystal may have lost at 300 K. Another order, even of nearly the same energy, can halve or double a heavy mass.", "Coordinates of k are in the reciprocal axes of the conventional cell.", "The remaining notes are on the crystal's structure and ground state.", "Without a U, the gap in r²SCAN+rVV10 of a compound with moments on an open d shell can be several times too narrow.", "r²SCAN+rVV10 can choose the wrong magnetic order, or give one to a crystal that really has none."], "values": {"electron_mass_mₑ": 1.2, "electron_masses_by_direction_mₑ": {"at 2° from a": 0.81, "along b": 0.86, "at 2° from the normal to the ab plane": 7.9}, "electron_mass_within_layers_mₑ": 0.83, "electron_density_of_states_mass_mₑ": 2.6, "effective_density_of_conduction_states_at_300_K_per_cm3": 1e+20, "conduction_bottom_at": "near k = (0.65, 0, −0.39)", "distance_to_the_next_conduction_band_of_its_spin_eV": 0.53, "hole_mass_mₑ": 2.2, "hole_masses_by_direction_mₑ": {"at 26° from the normal to the ab plane": 1.4, "along b": 1.9, "at 26° from a": 8.5}, "hole_mass_within_layers_mₑ": 2.6, "hole_density_of_states_mass_mₑ": 4.5, "effective_density_of_valence_states_at_300_K_per_cm3": 2.4e+20, "valence_top_at": "near k = (0.4, 1, −0.31)", "distance_to_the_next_valence_band_of_its_spin_eV": 0.12}, "structure": {"cell": {"a": 6.03, "b": 10.449, "c": 6.781, "beta": 107.02}, "sites": [["Mn", "4g", 0, 0.1673, 0], ["P", "4i", 0.4438, 0, 0.8305], ["S", "4i", 0.2558, 0, 0.248], ["S", "8j", 0.2449, 0.3373, 0.2497]], "relaxed_in": "r²SCAN+rVV10", "starting_structure": "a calculated one from the Materials Project"}, "ground_state": {"method": "r²SCAN+rVV10", "program": "dft", "energy_above_hull_meV_per_atom": 0, "magnetic_order": "antiferromagnetic"}, "run_times": {"this_property": ["r²SCAN+rVV10 single point with band energies, 6 runs (10 atoms, 180 k-points, spin-polarised): from 16 s (bands at 2 k-points) to 42 s (bands at 320 k-points) on 16 vCPUs (AMD EPYC), summing to 3.0 min.", "BoltzTraP2, band interpolation and Boltzmann transport (10 atoms, 6 bands, 581 irreducible k-points): 8 s on 4 vCPUs (AMD EPYC).", "Together these used 49 vCPU-minutes."]}}